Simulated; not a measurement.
{"film": "amorphous In–Ga–Zn oxide (In:Ga:Zn = 3:2:1)", "defect": "one added H", "method": "Plane-wave PAW DFT in VASP 6.6.1, with the potentials In_d, Ga_d_GW, Zn, O and H, at 450 eV, in a periodic amorphous cell of about 72 metal atoms, made self-consistent at the one k-point (¼, ¼, ¼). Each run begins with a rough one in PBEsol, which in a charged cell gives a BRMIX warning, as it starts from neutral atoms. Every run is a single point at a structure that r²SCAN relaxed in our DFT code, in a cell that a learned potential had quenched. A defect's structure is a minimum from a search about one site. It needn't be the lowest there, nor its charge the stable one. The cell has one defect for about 100 O, and a uniform background cancels any charge. Its O are matched to the perfect film's by the least movement, which also names any vacant site, and a distance from the defect is from the nearest of that site and its H. The O K edge is the absorption of X-rays by one O's 1s electron, in the dipole approximation, as the mean of three polarisations. The cell is made self-consistent, without spin, with a whole 1s electron or half of one taken from that O and from the cell, in the meta-GGA r²SCAN or LAK. With that density held, the empty levels are found at four special k-points. A line's energy is its level, plus the cost in total energy of the whole hole in the same functional, plus one constant for each method, which puts crystalline ZnO's highest peak at 537.6 eV, the median of seven published spectra, which span 1.1 eV. Lines are Gaussians, 1 eV wide at half height, and there are no vibrations or excitations of a second electron. Everything is for 528 to 548 eV. The edge is where the cross-section first reaches 0.25 Mb, the mean energy is weighted by it, and a peak is a maximum that stands out by 3% of the highest. An initial-state shift is the depth of r²SCAN's 1s level with no hole, less the mean in the perfect cell. For that, the levels of the half of the atoms that lie furthest from the defect are aligned with the perfect cell's. The O is the hydroxyl's, or at a vacancy the one within 4 Å whose level the vacancy changes most, up or down. It's compared with the O at the same site of the perfect film. A film's spectrum would be the mean over all its O. The initial-state shifts aren't corrected for the charged defect's periodic images or background. In, Ga and Zn count as bonded to O within 2.65, 2.35 and 2.5 Å, and to H within 2.45, 2.2 and 2.25, and H to O within 1.3.", "film's_making": "The film is modelled by 8 cubic, periodic and stoichiometric cells of 174 atoms, with no surface and no hydrogen of their own. A learned potential cooled each from a melt, at 10 K/ps from 1,900 to 700 K, at no pressure. r²SCAN relaxed the cells to zero pressure, though a cube keeps a shear stress of about 1 GPa, and aged them: it put a vacancy (neutral, and +2) or a proton at each O, or a hydride beside each metal atom, relaxed, undid that and relaxed again, and kept any form that was over 0.04 eV lower with no O–O or metal–metal bond. A wider search can still find lower ones. A sputtered or ALD film isn't made so, and its structure may differ.", "known_errors": "At three sites in r²SCAN with a whole hole, a 3×3×3 mesh in place of the four k-points changed the cross-section by 1% on average, and moved the edge and peaks by at most 0.1 eV, though a faint peak can come or go. No larger cell was tried, and no second code has repeated a spectrum.", "lab_check": "Six measured peaks of crystalline β-Ga₂O₃, In₂O₃ and Mg(OH)₂ were compared with our nearest ones. On the scale that we had fixed beforehand, from the highest peaks of ZnO and MgO, r²SCAN's with a whole hole were 1.0 eV off on average, or 30% of the peaks' spacing, which misses our bar of 15%. That matched different peaks of MgO, so after seeing the spectra we set the scale here on ZnO alone. On it the miss is 0.5 eV (15%) with a whole hole in either functional, which is no fresh test. Half a hole does as well on the oxides, but gives no separate first peak in the hydroxide. The heights weren't checked, and we found no measured spectrum of a film like these or of a defect.", "series": "O K edges: added H atoms in amorphous In–Ga–Zn oxide (In:Ga:Zn = 3:2:1)", "cell": {"name": "cell 8, site 107", "atoms_with_no_defect": "In36 Ga24 Zn12 O102", "side_Å": 13.08, "film's_density_g/cm³": 6.15}, "charge": "+1", "hydrogen_is": "a hydroxyl", "atoms_within_4_Å_of_the_defect_or_described_below,_by_their_numbers_in_this_cell,_xyz_in_Å": "H 174: 0.00 0.00 0.00; O 154: 0.36 0.88 0.17; O 76: 1.10 -1.63 -1.12; Ga 38: 1.71 0.79 1.48; Zn 65: -1.23 2.15 0.58; O 91: -1.73 -1.36 -1.53; Ga 57: 1.46 -0.26 -2.36; O 83: -0.27 -1.98 1.98; O 107: -2.40 1.23 -0.86; Zn 61: -0.81 -0.33 2.77; O 141: -2.12 0.95 1.86; O 87: -0.06 0.59 -2.99; Ga 54: -1.87 0.35 -2.42; Ga 51: -0.48 -2.70 -1.42; O 110: 2.51 -0.88 1.71; O 146: 0.74 0.98 3.09; Zn 62: -3.44 0.22 0.58; O 137: 2.94 0.70 -1.81; In 32: 1.54 -2.79 1.73; O 94: 3.05 1.83 0.89; O 105: -0.22 3.39 1.78", "O": "atom 154", "is": "a hydroxyl's O", "neighbours_(and_how_many_O_each_metal_has)": "Ga at 1.88 Å (4 O), Zn at 2.07 Å (5 O); H at 0.969 Å", "from_the_defect_Å": 0.97, "in_the_perfect_film": "Ga at 1.84 Å (4 O), Ga at 1.88 Å (4 O), Zn at 2.00 Å (5 O)", "moved_from_there_Å": 0.29, "initial-state_shift_in_r²SCAN_eV": 0.76, "of_which_the_change_from_the_perfect_film_eV": 0.67, "absorption_in_the_perfect_film": {"cross-section_in_Mb_at_every_0.5_eV_from_528_eV": {"r²SCAN, whole hole": "0.00 0.00 0.00 0.00 0.00 0.00 0.02 0.06 0.12 0.21 0.37 0.62 0.91 1.05 1.03 0.95 0.92 0.86 0.91 1.05 1.02 0.82 0.68 0.66 0.66 0.61 0.46 0.36 0.36 0.38 0.38 0.35 0.36 0.36 0.32 0.30 0.33 0.33 0.36 0.38 0.39", "r²SCAN, half a hole": "0.00 0.00 0.00 0.00 0.00 0.02 0.05 0.08 0.13 0.19 0.31 0.48 0.67 0.84 0.94 0.98 0.92 0.89 1.06 1.22 1.19 1.04 1.01 1.02 0.98 0.79 0.60 0.52 0.51 0.50 0.45 0.45 0.47 0.44 0.38 0.39 0.39 0.40 0.43 0.44 0.43", "LAK, whole hole": "0.00 0.00 0.00 0.00 0.00 0.01 0.03 0.07 0.13 0.22 0.39 0.67 0.93 1.01 0.98 0.92 0.89 0.84 0.89 1.01 0.97 0.79 0.65 0.63 0.64 0.58 0.44 0.35 0.35 0.37 0.36 0.34 0.35 0.35 0.31 0.30 0.33 0.33 0.35 0.37 0.38"}, "peaks_in_eV_(and_Mb)": {"r²SCAN, whole hole": "534.6 (1.06), 537.7 (1.07), 542.7 (0.39)", "r²SCAN, half a hole": "535.5 (0.98), 537.7 (1.23)", "LAK, whole hole": "534.5 (1.01), 537.6 (1.02), 542.6 (0.37)"}, "edge_eV": {"r²SCAN, whole hole": 532.65, "r²SCAN, half a hole": 532.78, "LAK, whole hole": 532.6}, "mean_energy_eV": {"r²SCAN, whole hole": 538.72, "r²SCAN, half a hole": 539.19, "LAK, whole hole": 538.68}}, "absorption_with_the_defect": {"cross-section_in_Mb_at_every_0.5_eV_from_528_eV": {"r²SCAN, whole hole": "0.00 0.00 0.00 0.00 0.00 0.00 0.00 0.00 0.01 0.03 0.08 0.16 0.30 0.52 0.89 1.33 1.59 1.51 1.21 0.97 0.84 0.83 0.84 0.88 0.84 0.75 0.66 0.55 0.43 0.34 0.32 0.32 0.33 0.32 0.32 0.32 0.32 0.33 0.38 0.46 0.49", "r²SCAN, half a hole": "0.00 0.00 0.00 0.00 0.00 0.00 0.00 0.00 0.01 0.03 0.06 0.11 0.17 0.29 0.48 0.69 0.87 1.04 1.16 1.14 1.18 1.25 1.18 1.15 1.16 1.13 1.02 0.81 0.62 0.53 0.48 0.46 0.44 0.41 0.39 0.36 0.34 0.36 0.44 0.49 0.50", "LAK, whole hole": "0.00 0.00 0.00 0.00 0.00 0.00 0.00 0.00 0.01 0.03 0.08 0.17 0.32 0.58 0.98 1.42 1.58 1.40 1.08 0.91 0.82 0.81 0.81 0.85 0.82 0.73 0.64 0.55 0.44 0.34 0.31 0.31 0.32 0.32 0.31 0.32 0.31 0.32 0.36 0.44 0.49"}, "peaks_in_eV_(and_Mb)": {"r²SCAN, whole hole": "536.1 (1.60), 539.6 (0.88)", "r²SCAN, half a hole": "538.4 (1.25)", "LAK, whole hole": "535.9 (1.58)"}, "edge_eV": {"r²SCAN, whole hole": 533.84, "r²SCAN, half a hole": 534.37, "LAK, whole hole": 533.79}, "mean_energy_eV": {"r²SCAN, whole hole": 539.23, "r²SCAN, half a hole": 540.01, "LAK, whole hole": 539.17}}, "change_from_the_perfect_film_eV": {"edge": {"r²SCAN, whole hole": 1.19, "r²SCAN, half a hole": 1.59, "LAK, whole hole": 1.18}, "mean energy": {"r²SCAN, whole hole": 0.51, "r²SCAN, half a hole": 0.82, "LAK, whole hole": 0.49}}, "run_times": ["r²SCAN ground state, with core levels and field gradients, in VASP, 2 runs (174 to 175 atoms): 523 to 703 s each on 16 vCPUs (Intel Xeon).", "r²SCAN single point with a core hole, and its absorption at that density, in VASP, 2 runs (174 to 175 atoms): 2,791 to 3,287 s each on 16 vCPUs (AMD EPYC).", "r²SCAN single point with half a core hole, and its absorption at that density, in VASP, 2 runs (174 to 175 atoms): 2,645 to 2,982 s each on 16 vCPUs (AMD EPYC).", "LAK single point with a core hole, and its absorption at that density, in VASP, 2 runs (174 to 175 atoms): 1,628 to 2,566 s each on 16 vCPUs (AMD EPYC, Intel Xeon).", "LAK ground state, with core levels and field gradients, in VASP, 2 runs (174 to 175 atoms): 873 to 918 s each on 16 vCPUs (AMD EPYC, Intel Xeon)."]}